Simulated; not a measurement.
{"material": "amorphous SiO₂/largely crystalline HfO₂ with an oxide layer of 75% Ge and 25% Ca", "family": "dipole layers between amorphous silica and largely crystalline hafnia", "design": {"dopant": "Ge", "codopant": "Ca", "share": 25}, "added_cations_1e14_per_cm2": {"Ca": 1.81, "Ge": 5.44}, "method": "Learned potentials made this structure. NEP89 quenched the two films, and PET-MAD relaxed them, and then, with every mass set to 25 u, melted the middle of the stack at 5000 K, held it at 3200 K for 4.5 ps, cooled it to 1400 K in 9 ps and then to 100 K, and relaxed it. r²SCAN in our DFT code at 500 eV (PAW, Γ point, dipole correction) then relaxed it for up to 12 steps, towards 0.12 eV/Å. Atoms tagged 0 stayed where the potentials put them, and those tagged 2 moved as one body. The undoped stacks' and crystalline oxides' values were calculated beforehand in our DFT code, with the same PAW files. A threshold shift is the vacuum step of a blank, which is the same stack with a layer of HfO₂, less this stack's.", "check_against_measurements": {"summary": "This method missed its check against measured shifts twice. At first, against the stack with no layer, only three of La, Al, Y, Mg and Sc had the right sign, where four were asked. The blank was brought in after that, and Ti, Ta, Sr and three lanthanides were tried, the last with Y standing in for them in the melt. Differences between layers were then 0.32 V off (root mean square), where 0.25 was allowed and predicting no change gives 0.44. Against the blank, ten of the 11 shifts were too negative, and two of the three measured as positive weren't reproduced. The most negative shift was about twice the largest reported for it, and for the four new elements with negative measured shifts, differences were no better than predicting none. So the check supports a large change's direction, and not its size. Most measured doses are unknown, and two values are inferred from abstracts. The other elements, and the gap, thickness and energy, are unchecked.", "properties": {"threshold shift": {"bar": "missed, with differences between layers 0.32 V off, where 0.25 was allowed and predicting no change gives 0.44, and two of three measured positive shifts not reproduced", "least_change_taken_as_resolved": "0.75 V"}}}, "limits": "There is no silicon channel, gate metal or fixed charge, and the layer was put at the interface by hand. The potentials have no explicit long-range electrostatics. PET-MAD's energies favour large dipoles more than r²SCAN's do, so it probably exaggerates differences between layers. The slab's free faces can set its gap. The melt's height is fixed by an assumed volume for each oxide, which the added thickness mostly repeats.", "zero_of_the_shifts": "The blank only adds HfO₂ to HfO₂, which should shift nothing, yet its vacuum step lies 0.26 ± 0.05 V from that of the stack with no layer, for an unknown cause. So the zero of these shifts is unsure by about that much, and those from the blank were mostly more negative than the measured ones. This layer's mean shift is negative from the blank and positive from the stack with no layer, so the calculation doesn't show which way it moves a threshold.", "cells": 128, "threshold_shift_V": {"mean": -0.26, "standard_error": 0.087}, "added_thickness_angstrom": {"mean": 2.516, "standard_error": 0.024}, "slab_gap_r2SCAN_plus_HSE06_opening_eV": {"mean": 4.622, "standard_error": 0.061}, "energy_per_cation_from_crystalline_oxide_eV": {"mean": -0.003, "standard_error": 0.034}, "single_cells_shifts_V": [0.41, 0.07, 0.12, -0.24, -0.9, -0.6, 0.01, -0.97, 0.86, -0.86, 0.01, -1.65, -2.63, -0.6, -0.62, 0.91, -0.75, -0.93, -0.4, -0.57, -0.82, -0.34, -1.54, -0.84, -0.5, -0.14, 0.28, -1.13, 0.51, -1.08, -0.12, -0.1, 0.86, 0.2, 0.13, -1.55, -2.48, 2.05, -1.01, -0.0, 0.1, -0.45, -1.38, 0.48, -0.88, 0.26, -0.07, 0.15, 0.62, -0.95, -1.25, -0.51, -1.1, 0.44, -0.35, 0.34, -0.48, -0.53, -0.49, -0.45, 0.45, -1.99, -1.45, -0.77, -0.49, -0.88, 0.37, 1.93, -1.69, -0.63, -1.69, 0.91, 3.17, 1.85, 0.81, -0.28, -0.35, 0.49, 0.11, 0.54, -1.21, -0.38, -1.07, -2.68, -0.15, 0.68, 0.02, 1.49, 2.0, -0.39, -0.61, -0.08, -0.3, -0.08, 0.55, -0.36, -0.27, 0.54, -0.18, -2.51, -1.49, 0.53, -0.05, 0.2, 0.85, 0.04, 1.71, 0.01, -0.2, -1.92, -1.28, -0.3, -1.15, -0.62, -0.45, -0.35, -1.78, 1.84, 0.78, -0.08, 0.85, 0.24, 0.71, 0.28, 0.07, -1.37, -1.2, -1.03], "report": "Means over 128 cells, each ± its standard error. Learned potentials melted, quenched and relaxed them, and r²SCAN relaxed their middles further.\nThreshold shift from the blank: −0.26 ± 0.09 V. Single cells scatter by 0.99 V, with quartiles of −0.88, −0.29 and +0.28 V.\nThat is a dipole of −0.09 ± 0.03 D for each added cation, counted positive where the hafnia's side is positive.\nFrom the stack with no layer, the shift would be +0.01 ± 0.09 V. The check against measurements didn't settle which zero is better.\nFormal ionic charges on the same atoms, with no electronic screening, would give −0.39 ± 0.36 V from the blank.\nIn 4 of the cells, HSE06 at fixed atoms moves the shift by +0.01 ± 0.01 V. That isn't included.\nNo measured shift was compared for Ca.\nNo measured shift was compared for Ge.\nCa: effective coordination number 4.6, with Ca–O bonds of 2.34 Å. Of its oxygens, 40% also bind Si and 55% Hf. Its depths have a standard deviation of 2.0 Å.\nGe: effective coordination number 4.1, with Ge–O bonds of 1.77 Å. Of its oxygens, 29% also bind Si and 57% Hf. Its depths have a standard deviation of 1.8 Å.\nAgainst the stack with no layer, Si–O–Si bridges change by −0.8 ± 0.2 a cell, and oxygens on just one Si by +1.8 ± 0.4. Against the blank, whose HfO₂ itself opens about two bridges, they change by +1.2 ± 0.2 and −2.3 ± 0.4.\nCells with an O–O bond: 1.\nThickness added to the stack with no layer: +2.52 ± 0.02 Å. The melt was held 2.43 Å taller, by an assumed 33.4 Å³ for each added cation with its oxygen, so this thickness mostly repeats an input.\nGap of the whole slab: 4.62 ± 0.06 eV, against 5.09 in the blank. It is r²SCAN's mean of 3.51 eV, plus the 1.11 eV that HSE06 adds in 4 of the cells.\nIn r²SCAN the highest filled state lies 95% on O, with 27% in the two unmelted outer layers. In r²SCAN the lowest empty state lies 54% on O, 23% on Hf, 17% on Ge, with 25% in the two unmelted outer layers. A state's shares are as our DFT code divides it among the atoms, and another division would give other shares.\nEnergy to take in a cation from CaO (space group 225, relaxed in r²SCAN in VASP) and GeO₂ (space group 136, relaxed in r²SCAN in VASP): −0.00 ± 0.03 eV. It includes what the fast quench leaves in the glass.\nr²SCAN's root mean square force on the melted atoms was 0.21 eV/Å before it relaxed them. The largest force left in a cell has a median of 0.10 eV/Å, and is at most 2.64.", "run_times": ["melt and quench of 2 cells with the learned potential PET-MAD, 64 runs (166 atoms): 2,285 to 4,811 s each on 4 vCPUs (AMD EPYC, Intel Xeon).", "r²SCAN relaxation in our DFT code, 128 runs (166 atoms): 95 to 694 s each on 16 vCPUs (AMD EPYC, Intel Xeon).", "HSE06 single point in our DFT code, 4 runs (166 atoms): 393 to 558 s each on 16 vCPUs (AMD EPYC)."]}